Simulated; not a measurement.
{"formula": "Ag2Hf(PO4)2", "space_group": "P-3", "property": "infrared spectrum", "method": {"name": "r²SCAN, from the harmonic vibrations at Γ and the Born charges", "program": "dft", "known_error": "In our tests of r²SCAN on 200 measured infrared and Raman lines of 41 crystals, half of the frequencies were within 1.6% and nine in ten within 7%, soft ones worst, but no intensity was compared with a measurement."}, "notes": ["By symmetry, the optical modes are 6Ag + 6Eg, seen in Raman spectra alone; and 6Au + 6Eu, seen in infrared spectra alone.", "Only a few kinds of bond are examined in naming a mode's motion, so it may also stretch others.", "The lines are at their harmonic, transverse frequencies. Stability away from Γ wasn't calculated. Intensities are areas, averaged over directions and for a mole of the formula as it's written. A relative one has the largest as 100, and is null where symmetry forbids the line. Brackets give the direction of the field that is absorbed. Only the main shares of the kinetic energy are given.", "The values leave out spin–orbit coupling.", "The remaining notes are on the crystal's structure and ground state.", "r²SCAN puts Cu's and Ag's filled d levels too high, so such a compound's gap is typically 0.8 to 1.5 eV too narrow, and can close."], "values": {"infrared_active_lines": 12, "strongest_line_cm-1": 956, "its_intensity_km_per_mol": 5170, "total_intensity_km_per_mol": 10817, "highest_polar_longitudinal_frequency_cm-1": 1219, "lines": [{"frequency_cm-1": 47, "symmetry": "Eg", "relative_intensity": null, "raman_active": true, "kinetic_energy": "Ag 93%"}, {"frequency_cm-1": 51, "symmetry": "Eu (⊥ c)", "relative_intensity": 2, "raman_active": false, "kinetic_energy": "Ag 56%, O 24%, Hf 15%"}, {"frequency_cm-1": 89, "symmetry": "Eg", "relative_intensity": null, "raman_active": true, "kinetic_energy": "O 89%", "motion": "turns PO₄ groups"}, {"frequency_cm-1": 103, "symmetry": "Eu (⊥ c)", "relative_intensity": 0, "raman_active": false, "kinetic_energy": "O 85%", "motion": "turns PO₄ groups"}, {"frequency_cm-1": 108, "symmetry": "Ag", "relative_intensity": null, "raman_active": true, "kinetic_energy": "Ag 94%"}, {"frequency_cm-1": 148, "symmetry": "Au (∥ c)", "relative_intensity": 2, "raman_active": false, "kinetic_energy": "Ag 62%, Hf 23%"}, {"frequency_cm-1": 200, "symmetry": "Au (∥ c)", "relative_intensity": 2, "raman_active": false, "kinetic_energy": "O 69%, Hf 23%"}, {"frequency_cm-1": 203, "symmetry": "Eu (⊥ c)", "relative_intensity": 23, "raman_active": false, "kinetic_energy": "O 47%, Hf 44%"}, {"frequency_cm-1": 209, "symmetry": "Eg", "relative_intensity": null, "raman_active": true, "kinetic_energy": "O 79%, P 20%", "motion": "shifts PO₄ groups"}, {"frequency_cm-1": 227, "symmetry": "Ag", "relative_intensity": null, "raman_active": true, "kinetic_energy": "O 73%, P 22%", "motion": "shifts PO₄ groups"}, {"frequency_cm-1": 346, "symmetry": "Au (∥ c)", "relative_intensity": 8, "raman_active": false, "kinetic_energy": "O 68%, Hf 23%"}, {"frequency_cm-1": 375, "symmetry": "Ag", "relative_intensity": null, "raman_active": true, "kinetic_energy": "O 83%, P 17%", "motion": "turns PO₄ groups"}, {"frequency_cm-1": 389, "symmetry": "Eu (⊥ c)", "relative_intensity": 3, "raman_active": false, "kinetic_energy": "O 97%", "motion": "bends PO₄ groups"}, {"frequency_cm-1": 420, "symmetry": "Eg", "relative_intensity": null, "raman_active": true, "kinetic_energy": "O 95%", "motion": "bends PO₄ groups"}, {"frequency_cm-1": 533, "symmetry": "Au (∥ c)", "relative_intensity": 5, "raman_active": false, "kinetic_energy": "O 71%, P 29%", "motion": "bends PO₄ groups"}, {"frequency_cm-1": 551, "symmetry": "Ag", "relative_intensity": null, "raman_active": true, "kinetic_energy": "O 81%, P 18%", "motion": "bends PO₄ groups"}, {"frequency_cm-1": 574, "symmetry": "Eu (⊥ c)", "relative_intensity": 14, "raman_active": false, "kinetic_energy": "O 62%, P 35%", "motion": "bends PO₄ groups"}, {"frequency_cm-1": 579, "symmetry": "Eg", "relative_intensity": null, "raman_active": true, "kinetic_energy": "O 65%, P 35%", "motion": "bends PO₄ groups"}, {"frequency_cm-1": 956, "symmetry": "Eu (⊥ c)", "relative_intensity": 100, "raman_active": false, "kinetic_energy": "O 63%, P 37%", "motion": "stretches P–O antisymmetrically"}, {"frequency_cm-1": 980, "symmetry": "Eg", "relative_intensity": null, "raman_active": true, "kinetic_energy": "O 65%, P 35%", "motion": "stretches P–O antisymmetrically"}, {"frequency_cm-1": 984, "symmetry": "Au (∥ c)", "relative_intensity": 15, "raman_active": false, "kinetic_energy": "O 94%", "motion": "stretches P–O"}, {"frequency_cm-1": 1023, "symmetry": "Ag", "relative_intensity": null, "raman_active": true, "kinetic_energy": "O 100%", "motion": "stretches P–O symmetrically"}, {"frequency_cm-1": 1140, "symmetry": "Au (∥ c)", "relative_intensity": 33, "raman_active": false, "kinetic_energy": "O 65%, P 35%", "motion": "stretches P–O antisymmetrically"}, {"frequency_cm-1": 1208, "symmetry": "Ag", "relative_intensity": null, "raman_active": true, "kinetic_energy": "O 60%, P 40%", "motion": "stretches P–O antisymmetrically"}]}, "structure": {"cell": {"a": 5.025, "c": 8.416}, "sites": [["Ag", "2d", "1/3", "2/3", 0.3482], ["Hf", "1a", 0, 0, 0], ["P", "2d", "1/3", "2/3", 0.7901], ["O", "2d", "1/3", "2/3", 0.6119], ["O", "6g", 0.0652, 0.3614, 0.8556]], "relaxed_in": "r²SCAN", "starting_structure": "a calculated one, made by putting other elements into a structure from the Materials Project or the Crystallography Open Database and relaxing it with the learned potential PET-OMat"}, "ground_state": {"method": "r²SCAN", "program": "dft", "energy_above_hull_meV_per_atom": 51, "magnetic_order": "none"}, "notes_on_the_results": {"notes": ["The Born charges, as means over directions and each element's atoms, are 1.39 for Ag, 5.39 for Hf, 3.90 for P and −2.00 for O. A line's dipole needn't follow from the mean Born charges, since their principal values run from 1.21 to 1.74 for Ag and from −3.60 to −1.06 for O."]}, "run_times": {"this_property": ["r²SCAN DFPT Γ-point phonons, permittivity and Born charges with their ground state (13 atoms, 75 k-points, further k-points of its own for the field's response): 42 s on 16 vCPUs (Intel Xeon)."]}}